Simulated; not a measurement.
{"formula": "Ti2NiCu", "space_group": "Pmm2", "property": "orbital make-up of the electronic states", "method": {"name": "r²SCAN, with Löwdin's projections of the states", "program": "our DFT code", "known_error": "In our tests on 61 crystals, our DFT code and VASP agreed within 0.05 eV on a centre and 1 point on a share nine times in ten, but another choice of orbitals often changes a share by 10 to 60% of itself, and typically moves a centre by 0.1 eV, or by 0.3 for an early metal's d and 0.7 for a metal's p."}, "notes": ["Our DFT code projects the states on free atoms' orbitals, made orthogonal by Löwdin's method, and our own script averages over energy, so counts and shares are approximate.", "A shell's centre is the mean energy of the middle 80% of its filled states, over all its element's atoms, and its marks are the means around their 10% and 90% points. Its count includes its share of the bonds, so a formally empty shell has one too.", "Energies are from the Fermi level, and states are counted down to −12 eV, or −17 for Ti 3d. A shell may have gaps between its marks, so its centre is a mean and needn't be a level. Weight in a distant band can pull a mark far out, and the centre too.", "Densities of states are of both spins, and are converged to about 5%, except beside narrow peaks and in dips. Those at the Fermi level are averaged over about 0.1 eV, so beside a steep edge they take in its tail.", "The rest of the states lies in shells that aren't named, such as most elements' outer s, or in no orbital, as between the atoms. Most metals' empty p shells aren't projected on, so their neighbours' counts and shares take in part of that weight."], "caution": "The crystal's structure or ground state is in some doubt; see the notes after the results.", "values": {"filled_shells": {"Ti 3d": {"electrons_per_atom": 3.0, "centre_eV": -1.92, "lower_mark_eV": -4.4, "upper_mark_eV": -0.3}, "Ni 3d": {"electrons_per_atom": 8.8, "centre_eV": -2.45, "lower_mark_eV": -3.6, "upper_mark_eV": -1.4}, "Cu 3d": {"electrons_per_atom": 9.6, "centre_eV": -3.78, "lower_mark_eV": -4.5, "upper_mark_eV": -2.6}}, "states_at_the_fermi_level_per_eV_per_atom": 0.54, "mean_states_per_eV_per_atom_in_ranges_from_the_fermi_level": {"−1.5 to 0 eV": 0.81, "−0.3 to 0 eV": 0.65, "0 to 0.3 eV": 0.99, "0 to 1.5 eV": 1.05}, "shares_at_the_fermi_level_percent": {"Ti 3d": 66, "Ni 3d": 18, "Cu 3d": 4, "the rest": 12}, "states_at_the_fermi_level_per_eV_per_atom_of_its_element": {"Ti 3d": 0.71, "Ni 3d": 0.39, "Cu 3d": 0.09}}, "structure": {"cell": {"a": 2.738, "b": 4.306, "c": 4.636}, "sites": [["Ti", "1a", 0, 0, 0], ["Ti", "1b", 0, 0.5, 0.4221], ["Ni", "1c", 0.5, 0, 0.5337], ["Cu", "1d", 0.5, 0.5, 0.8889]], "relaxed_in": "r²SCAN", "starting_structure": "a calculated one from the Materials Project"}, "ground_state": {"method": "r²SCAN", "program": "our DFT code", "energy_above_hull_meV_per_atom": 50, "magnetic_order": "antiferromagnetic", "kind_of_order_is_decided_in_this_method": false}, "notes_on_the_results": {"notes": ["Within 1.5 eV of the Fermi level the density of states, per eV and atom and averaged over about 0.1 eV, is highest (1.49) at +0.30 eV. Within 1.5 eV of the Fermi level it is lowest (0.52) at −0.05 eV.", "The remaining notes are on the crystal's structure and ground state.", "Learned potentials relaxed some other structures of this formula and put them higher, and DFT didn't calculate them, so one may still be lower.", "The magnetic order is undecided, since the lowest states are too close to rank with confidence. DFT often gives a metal weak moments that the real one lacks, so this one's may not be real."]}, "run_times": {"this_property": ["Our DFT code, r²SCAN single point with density of states (8 atoms, 416 k-points, 2,520-point k-mesh for the density of states, spin-polarised): 61 s on 16 vCPUs (AMD EPYC)."]}}